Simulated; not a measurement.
{"step": "AlH(CH2CHCH2)* → AlH* + CH2CHCH2*", "face": "RhAl(110)", "about": "Part of a network of reactions for the thermal atomic layer deposition of RhAl on itself. The slab was cut from the crystal at rev-vdW-DF2's lattice (a = 2.990 Å), and is 6.4 Å thick, with its lowest 50% of atoms held and Al and Rh outermost. In rev-vdW-DF2 it had the lowest surface energy of 8 endings of 5 low-index faces that aren't polar, each in its smallest cell, at chemical potentials midway between those of the film's equilibria with its two neighbouring solids. In rev-vdW-DF2's tests of this slab with Cl, CO and an adatom, a finer k-mesh than the energies' moved an energy of adsorption by up to 0.04 eV (2.3%), a wider cell (where the site was the same) by 0.009 eV (0.5%), and more held layers by 0.06 eV (3.7%), where the percentages are of those energies' mean size.", "method": "Plane-wave PAW DFT in our DFT code. rev-vdW-DF2 made the structures and vibrations, from starts that learned potentials proposed, and r²SCAN+rVV10, optB88-vdW and RPBE are single points on those structures. optB88-vdW is close kin to rev-vdW-DF2, so their agreement shows little, and RPBE has no dispersion, so it binds large fragments too weakly. A star marks what is adsorbed. Each fragment is alone in its cell on a clean face, where a film that grows is crowded and rough. Energies are electronic, with no zero-point energy unless they say so. The slab is Al32Rh32, with its lowest 32 atoms held, in a cell of 1.01 nm² by 25 Å, with a dipole correction. Its k-mesh is 2×2 shifted for structures and 3×3 for energies, which are extrapolated from a Gaussian smearing of 0.2 eV. Each energy had a search for lower electronic states. rev-vdW-DF2's also tested for a magnet, and the other methods have spin only where it found one. Wavenumbers are with the slab held still, so by the reduced mass the stretch of a bond to one of its atoms is too low, by up to about half where that atom is much the lighter. Reactants and products are each at their lowest found, and apart, from runs that aren't among those timed here. Atoms count as bonded within 1.22 times the sum of their covalent radii plus 0.1 Å, and hollows of different stacking aren't told apart.", "search": "The learned potential PET-MAD began 32 scans, and refined the lowest, which it also tried at 24 other places. Another learned potential climbed from 32 copies of the lowest tops. DFT tried 2 of the lowest paths, and a lower one may exist. Moves between sites and conformers are taken to be faster than the step. One calculator jumped between all these structures, which is the likely cause of any warning on its trajectory's energy.", "known_errors": ["Against 15 barriers of small molecules on Ru, Rh, Ir and NiAl, derived from measurements (three are those of functionals that match molecular beams, one of them RPBE), the mean absolute error was 0.41 eV (46% of the mean size) in rev-vdW-DF2, 0.50 (55%) in r²SCAN+rVV10, 0.35 (39%) in optB88-vdW and 0.16 (18%) in RPBE. On average rev-vdW-DF2 put the 7 from the gas 0.56 eV (77%) too low, the 5 splittings on the surface 0.29 eV (31%) too low and the 3 recombinations 0.28 eV (22%) too high. In rev-vdW-DF2, 29 differences between them of over 0.2 eV (0.87 on average) were 58% off, and 86% had the right sign. So rev-vdW-DF2 missed our pass mark (0.2 eV and 25%, with differences under 50% off and 85% right in sign). RPBE met it. Trends between faces are barely tested. No measured case had a halogen, a precursor or a large ligand, or was on Mo or a silicide.", "In all 26 whole reactions that were checked against tabulated enthalpies (of metal halides, carbonyls and RuO₄), all four methods put the way from the gaseous precursor to the film too far uphill, by a mean 1.6 to 1.9 eV a molecule (47% to 57% of the mean size). Their spread doesn't show this error, and how it's shared among the steps is unknown.", "A random 162 steps were searched again on PET-MAD alone, about three times as hard and from another seed. In rev-vdW-DF2 its top was over 0.1 eV lower (about 14% of a typical barrier) in 24, and that much higher in 11. Only 10 of the lower ones were converged saddles that lead to the products, and those were at most 0.5 eV lower.", "As a test of the program alone, VASP made r²SCAN+rVV10 single points on the same structures for 1099 steps of smaller fragments without spin. Its barriers differed from our DFT code's by a mean 0.004 eV (0.6% of their mean size), and by at most 0.03."], "outcome": "The top is a saddle that was converged on DFT's forces, with a negative curvature along its mode. DFT relaxations from its two sides gave the structures before and after it. Those could stop at 0.05 eV/Å, so either may be a shelf and no true minimum.", "top_above_the_reactants_eV": {"rev-vdW-DF2": 0.85, "r²SCAN+rVV10": 0.94, "optB88-vdW": 0.98, "RPBE": 1.43, "range": "0.58 eV, 55% of their mean size (0.13 eV without RPBE)"}, "reaction_energy_eV": {"rev-vdW-DF2": -0.09, "r²SCAN+rVV10": -0.03, "optB88-vdW": -0.03, "RPBE": 0.26, "range": "0.35 eV, 341% of their mean size (0.06 eV without RPBE)", "signs": "differ, but only by RPBE's"}, "rates": {"about": "By transition-state theory, at kT/h over the highest in free energy of the top and the two sides, with no tunnelling, diffusion or count of equivalent paths. Where two fragments meet, a constant is per site, and is to be multiplied by both coverages. The adsorbate's atoms vibrate harmonically on a rigid slab, with imaginary modes and those under 50 cm⁻¹ raised to that, which understates the entropy of what is loosely bound.", "°C": [200, 300, 400], "forward": {"rev-vdW-DF2_zero_point_change_to_the_top_eV": -0.06, "rev-vdW-DF2_prefactor_over_the_top_at_300_°C_per_s": "3.0e+11", "log10_rate_constant_per_s": {"rev-vdW-DF2": [3.1, 4.5, 5.6], "r²SCAN+rVV10": [2.1, 3.8, 4.9], "optB88-vdW": [1.7, 3.4, 4.6], "RPBE": [-3.1, -0.6, 1.2], "range": [6.2, 5.1, 4.4], "range_without_RPBE": [1.4, 1.1, 1.0]}}, "backward": {"rev-vdW-DF2_zero_point_change_to_the_top_eV": -0.07, "rev-vdW-DF2_prefactor_over_the_top_at_300_°C_per_s": "3.0e+12", "log10_rate_constant_per_s": {"rev-vdW-DF2": [3.2, 4.8, 6.0], "r²SCAN+rVV10": [2.8, 4.6, 5.8], "optB88-vdW": [2.5, 4.3, 5.5], "RPBE": [0.7, 2.8, 4.3], "range": [2.5, 2.0, 1.7], "range_without_RPBE": [0.7, 0.5, 0.5]}}}, "in_rev-vdW-DF2": {"apart": {"AlH(CH2CHCH2)*": "Al to 2 Al and 2 Rh; H to 1 Rh", "AlH*": "Al to 2 Al and 2 Rh", "CH2CHCH2*": "C to 1 Rh (×3)"}, "along_the_path": {"before": {"eV_against_the_top_on_the_structures_mesh": -0.69, "parting_Al1–C2_Å": 2.04, "bonded": "Al to 1 Al and 2 Rh; C to 1 Rh; H to 1 Rh"}, "top": {"eV_against_the_top_on_the_structures_mesh": 0.0, "parting_Al1–C2_Å": 3.06, "bonded": "Al to 2 Al and 2 Rh; C to 1 Al; C to 1 Rh (×2); H to 1 Rh"}, "after": {"eV_against_the_top_on_the_structures_mesh": -0.43, "parting_Al1–C2_Å": 4.41, "bonded": "Al to 2 Al and 2 Rh; C to 1 Rh (×3); H to 1 Rh"}}, "at_the_top": {"bonds_to_the_slab_Å": {"Al1–Rh(s)": [2.39, 2.51], "Al1–Al(s)": [2.84, 2.92], "C2–Al(s)": [2.11], "C5–Rh(s)": [2.24], "C7–Rh(s)": [2.24], "H10–Rh(s)": [1.67]}, "own_bonds_Å": {"C2–C5": 1.48, "C5–C7": 1.41}, "bader_charge_e": 0.04, "bader_charges_e": {"Al1": 1.07, "C2": -0.53, "C5": -0.09, "C7": -0.14}, "work_function_eV": {"clean": 5.05, "with_it": 4.35}, "d_band_centre_of_the_bonded_atoms_when_clean_eV": -1.61, "largest_move_of_a_slab_atom_Å": 0.16, "wavenumbers_cm-1": "81i 105 130 145 165 214 258 289 337 427 470 478 521 759 893 911 923 951 978 1148 1190 1318 1376 1447 1637 2733 2879 2999 3001 3079", "structure_Å": "Al1 0.00 0.00 1.83; C2 -2.57 1.66 1.97; H3 -1.80 1.32 2.71; H4 -2.75 2.73 2.17; C5 -3.82 0.87 2.02; H6 -3.72 -0.18 2.29; C7 -5.11 1.44 2.11; H8 -5.21 2.50 2.39; H9 -5.93 0.81 2.45; H10 -1.60 -1.24 1.53; Al(s) -1.91 1.24 0.01; Al(s) 1.61 -1.33 -0.08; Rh(s) -1.06 -1.29 -0.04; Rh(s) 0.70 1.17 -0.13; Rh(s) -4.62 1.15 -0.06"}}, "run_times": ["a search for a fragment's poses with the learned potential PET-MAD (74 atoms): 387 s on 16 vCPUs (AMD EPYC).", "a search for a step's saddles with the learned potential PET-MAD (74 atoms): 577 s on 16 vCPUs (AMD EPYC).", "rev-vdW-DF2 search for a saddle and its ends in our DFT code, with the learned potential PET-MAD choosing the steps (74 atoms): 585 s on 16 vCPUs (AMD EPYC).", "rev-vdW-DF2 relaxation of a slab in our DFT code (64 atoms): 21 s on 16 vCPUs (AMD EPYC).", "rev-vdW-DF2 single point on a slab in our DFT code, with a search for lower electronic states, 3 runs (64 to 74 atoms): 12 to 180 s each on 16 vCPUs (AMD EPYC).", "r²SCAN+rVV10 single point on a slab in our DFT code, with a search for lower electronic states, 2 runs (64 to 74 atoms): 72 to 229 s each on 16 vCPUs (AMD EPYC, Intel Xeon).", "optB88-vdW single point on a slab in our DFT code, with a search for lower electronic states, 2 runs (64 to 74 atoms): 21 to 97 s each on 16 vCPUs (AMD EPYC, Intel Xeon).", "RPBE single point on a slab in our DFT code, with a search for lower electronic states, 2 runs (64 to 74 atoms): 18 to 58 s each on 16 vCPUs (AMD EPYC, Intel Xeon).", "searches for saddles and their ends with a learned potential, and not DFT (74 atoms): 17 s on one shared H100.", "rev-vdW-DF2 force constants of an adsorbate by finite differences in our DFT code, 2 runs (74 atoms): 402 to 1,328 s each on 16 vCPUs (Intel Xeon)."]}